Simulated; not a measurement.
{"formula": "Ag2InGaTe4", "space_group": "I-4", "property": "point defect", "of": {"defect": "In on Ga's site"}, "method": {"name": "r²SCAN+rVV10 supercell at one k-point, searched from several starting structures in PBEsol, corrected for its size, and set against HSE06's band edges", "program": "VASP 6.6.1, with our DFT code for the band edges and the permittivity, and pydefect 0.10.1 for the correction", "known_error": "This sort of defect wasn't checked systematically, but donors' levels deeper than 0.1 eV were 0.4 eV from measured ones on average, and anion vacancies' 0.6 eV; formation energies were 0.5 eV off for Schottky and Frenkel pairs, nearly all in halides, and a like calculation of neutral oxygen vacancies was 0.8 eV off."}, "notes": ["Charges from +2 to −2 were calculated, in a supercell of 48 atoms whose images lie 11.9 Å apart. There, at one mean-value k-point, away from Γ, VASP relaxed 15 defect structures with PBEsol, and then, with r²SCAN+rVV10, the best at each charge that the defect held. A relaxation stops, often at its first step in the second functional, once it is predicted to gain under 4 meV more in the first or 8 meV in the second, and that gain is counted. One that runs out of steps may have up to 50 meV left. The size correction (after Kumagai and Oba) uses a static permittivity of 11.9 to 12.5 by axis.", "An electron that might trap itself beside it wasn't sought. Only the nearest neighbours are listed, so longer bonds may be left out.", "The remaining notes are on the crystal's structure and ground state.", "r²SCAN+rVV10 puts Cu's and Ag's filled d levels too high, so such a compound's gap is typically 0.6 to 1.1 eV too narrow, and can close.", "With spin–orbit coupling a gap in r²SCAN+rVV10 is usually too narrow, so it needn't be nearer the real one than the gap without."], "values": {"host_band_gap_eV": 1.13, "stable_charges": [0], "transition_levels": [], "formation_energy_with_fermi_level_at_valence_band_top_eV": {"0": 0.04}, "formation_energy_with_fermi_level_in_mid_gap_eV": 0.04, "growth_for_these_energies": {"favours_the_defect": "most", "chemical_potentials_from_elements_at_0_K_eV": {"In": -0.67, "Ga": -0.58}, "in_equilibrium_with": ["solid AgGaTe₂ from the Materials Project", "solid AgInTe₂ from the Materials Project"]}}, "structure": {"cell": {"a": 6.398, "c": 12.418}, "sites": [["Ag", "2a", 0, 0, 0], ["Ag", "2c", 0, 0.5, 0.25], ["In", "2b", 0, 0, 0.5], ["Ga", "2d", 0, 0.5, 0.75], ["Te", "8g", 0.2373, 0.2573, 0.8697]], "relaxed_in": "r²SCAN+rVV10", "starting_structure": "a calculated one from the Materials Project"}, "ground_state": {"method": "r²SCAN+rVV10", "program": "our DFT code", "energy_above_hull_meV_per_atom": 2, "magnetic_order": "none"}, "notes_on_the_results": {"notes": ["Aligned by the mean electrostatic potential, HSE06's valence-band top lies 0.27 eV below r²SCAN+rVV10's, and its conduction-band bottom 0.20 eV above r²SCAN+rVV10's, whose gap is 0.67 eV with the supercell's settings. These values leave out spin–orbit coupling, which narrows the ground state's gap by 0.19 eV. Unless it is said below, a deep level stays put while those edges move, so its depth changes by that edge's shift.", "The defect is neutral at every Fermi level, with no level in the gap.", "At a charge of 0, it has 4 Te at 2.79 Å, where Ga had 4 Te at 2.63 Å.", "These energies put the crystal 2 meV per atom above its competing phases of other formulas, which is within the functional's error, so it is taken as level with them, which narrows the chemical potentials' range or fixes them."]}, "run_times": {"this_property": ["Our DFT code, r²SCAN single point, 2 runs (8 atoms): 10 s (36 k-points) and 18 s (144 k-points) on 4 vCPUs (AMD EPYC).", "Our DFT code, r²SCAN single point with band energies, 3 runs (8 atoms): from 9 s (75 k-points, bands at 4 k-points) to 27 s (5×5×5 k-mesh, bands at 80 k-points) on 4 vCPUs (AMD EPYC), summing to 49 s.", "Our DFT code, HSE06 single point, 2 runs (8 atoms, 75 k-points): 35 to 38 s each on 16 vCPUs (AMD EPYC).", "Our DFT code, r²SCAN DFPT Γ-point phonons, permittivity and Born charges with their ground state (8 atoms, 144 k-points, further k-points of its own for the field's response): 1.9 min on 16 vCPUs (AMD EPYC).", "pydefect, finite-size charge corrections, 12 runs: 2 to 3 s each on 4 vCPUs (AMD EPYC), summing to 30 s.", "Its runs, timed or not, include those on the perfect crystal, and any on an element, but not those behind its hull of competing phases."]}}